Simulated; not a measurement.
{"material": "amorphous Si₀.₇Zr₀.₃O₁.₄₅N₀.₃₆ on monolayer WSe₂", "family": "amorphous insulators on monolayer channels", "design": {"channel": "WSe2", "host": "Si", "guest": "Zr", "share": 0.3, "nitrogen": 0.2}, "what": "one periodic stack of amorphous Si₀.₇Zr₀.₃O₁.₄₅N₀.₃₆ and monolayer WSe₂, with two interfaces", "formula": "W12Zr14H8N18O71Se24Si33", "method": "A stack is periodic, with one perfect trigonal prismatic sheet of 12 formula units between the two faces of a film of the insulator. The film was melted and quenched alone by the learned potential PET-MAD, with every mass set to 25 u, and four hydrogens on each face, which extra anions balance (two H₂O in an oxide). Restraints kept it within 21 Å, the anions apart, and each hydrogen on an anion near its face. That potential, with D3's dispersion, laid the sheet on the film and set the stack's height. Then r²SCAN+rVV10 relaxed its atoms for up to about eight steps at Γ, and r²SCAN at one other k-point lined up the sheet and the film's middle by the potentials at their atoms. The insulator's edges are medians over 6 cells of the glass alone, which PET-MAD quenched and r²SCAN relaxed. They are from PBE0 with 1/ε∞ of exact exchange, in one snapshot of PET-MAD's zero-point and 300 K vibrations. The sheet is cut from the 2H crystal, as r²SCAN+rVV10 relaxes that. Its edges are the free sheet's in HSE06, each moved as spin–orbit coupling moves r²SCAN's. The code is our DFT code, but for the crystal, the spin–orbit shifts and the glass's ε∞, which are VASP's.", "check_against_measurements": {"summary": "This method failed its check, against 20 barriers for holes by photoemission on MoS₂ and WS₂ of one or more layers. A change of insulator was 1.31 eV off (root mean square), where 0.5 was allowed and predicting no change gives 1.28. The values were 1.0 eV off, and the worst, one each of TiO₂ and ZnO, 2.5 eV. Three changes of channel on silica were 0.95 eV off, against 0.57. Six conduction edges by internal photoemission were from 0.4 eV too low to 1.4 eV too high. These figures are from before hydrogen was tethered to the anions in the melt. The channel's gap, which the barrier for electrons subtracts, is unchecked, as are the density, the permittivity and the bonds.", "properties": {}}, "caveats": ["The barriers rest on the dipoles of the film's faces, which the potential and the assumed amount of hydrogen set, and the standard errors leave that out. The potential feels no long-range field, and nothing keeps a film unpolarised. So a stack's barriers are for the film's middle, between faces whose own can differ by 2 eV. An insulator that is grown on a sheet may meet it quite differently, and its screening of the sheet's gap isn't included.", "A stack has a gap if r²SCAN gives it over 0.3 eV at its one k-point. The others are averaged in, and the mean is unsound if they are the majority.", "By our own rule, a cell is partly crystallised if its cations' strongest Bragg peak is over half a perfect crystal's. Glassy ones have 0.15 to 0.4 of it, and some lie between.", "The hybrid's gaps of these glasses can miss those of real films by about 2 eV either way. Silica's is 9.9 eV against a measured 8.9 (Afanas'ev and Stesmans, 2000).", "The quick quench leaves defects in some films, such as molecules of water, or silicon with under four anions."], "against_photoemission": "This very pair wasn't compared. In the check's SiO₂ on multilayer WSe₂, the insulator's conduction edge over the channel's valence edge is 0.41 eV below one group's measured value. Nitrogen moves the valence edge, and this design may miss by another amount.", "this_stack": {"electron_barrier_ev": 1.244, "hole_barrier_ev": 3.483, "r2scan_gap_at_one_k_point_ev": 0.134}, "mean_of_all_stacks": {"electron_barrier_ev": 1.341, "hole_barrier_ev": 3.385, "percent_with_a_gap": 93.75}, "partly_crystallised": false, "strongest_bragg_peak_of_the_cations": 0.199, "closest_pair_across_without_hydrogen": {"atoms": "Se–O", "angstrom": 3.18}, "hydrogens_on_no_anion": 0, "oxygens_with_two_or_more_hydrogens": 1, "silicons_with_under_four_anions": 2, "quench_ps": 14.7, "structure_from_learned_potential": {"lattice_angstrom": [[11.424, 0.0, 0.0], [-5.712, 9.894, 0.0], [0.0, 0.0, 28.47]], "sites_fractional": [["W", 0.1817, 0.6764, 0.06], ["Se", 0.849, 0.343, 0.0008], ["Se", 0.8472, 0.3421, 0.1176], ["W", 0.3477, 0.0093, 0.0591], ["Se", 0.0152, 0.6752, 0.0012], ["Se", 0.0139, 0.6758, 0.1178], ["W", 0.1815, 0.1755, 0.0592], ["Se", 0.8479, 0.8416, 0.0006], ["Se", 0.8476, 0.8424, 0.1174], ["W", 0.3491, 0.5082, 0.0598], ["Se", 0.0154, 0.1766, 0.0006], ["Se", 0.0143, 0.1747, 0.1176], ["W", 0.5139, 0.8416, 0.0588], ["Se", 0.1833, 0.5097, 0.0026], ["Se", 0.1813, 0.5087, 0.1181], ["W", 0.5142, 0.342, 0.0591], ["Se", 0.1811, 0.0089, 0.0006], ["Se", 0.1809, 0.0086, 0.1177], ["W", 0.681, 0.6752, 0.0591], ["Se", 0.3479, 0.3422, 0.0006], ["Se", 0.3479, 0.3411, 0.1181], ["W", 0.8489, 0.0089, 0.0586], ["Se", 0.514, 0.6746, 0.0008], ["Se", 0.515, 0.6758, 0.1175], ["W", 0.6809, 0.1768, 0.0586], ["Se", 0.3472, 0.8418, 0.0009], ["Se", 0.349, 0.8434, 0.1177], ["W", 0.8475, 0.5087, 0.0593], ["Se", 0.5138, 0.1755, 0.0003], ["Se", 0.5145, 0.1757, 0.1175], ["W", 0.0144, 0.8425, 0.0592], ["Se", 0.6813, 0.5085, 0.0007], ["Se", 0.6808, 0.5087, 0.1176], ["W", 0.0144, 0.3417, 0.0596], ["Se", 0.681, 0.0088, 0.0005], ["Se", 0.6822, 0.0103, 0.1159], ["O", 0.9142, 0.7744, 0.4144], ["O", 0.8112, 0.6371, 0.2951], ["O", 0.3207, 0.4385, 0.6457], ["N", 0.6278, 0.6933, 0.386], ["Si", 0.6655, 0.1637, 0.6703], ["O", 0.7405, 0.0756, 0.6944], ["O", 0.2713, 0.8122, 0.6142], ["Si", 0.3774, 0.3047, 0.7389], ["O", 0.2187, 0.9318, 0.4822], ["O", 0.3014, 0.3703, 0.7701], ["Si", 0.8697, 0.6529, 0.5517], ["O", 0.1832, 0.9617, 0.3952], ["O", 0.0122, 0.136, 0.6424], ["Si", 0.9229, 0.1945, 0.5192], ["O", 0.9929, 0.5158, 0.7351], ["Zr", 0.506, 0.9262, 0.8145], ["O", 0.0439, 0.2867, 0.3853], ["O", 0.4229, 0.7095, 0.6747], ["O", 0.242, 0.7782, 0.3491], ["O", 0.528, 0.9012, 0.7422], ["Si", 0.4692, 0.4513, 0.6446], ["N", 0.8132, 0.261, 0.5182], ["N", 0.535, 0.353, 0.3087], ["Si", 0.0244, 0.9075, 0.3849], ["O", 0.9998, 0.8709, 0.3297], ["Zr", 0.5095, 0.7686, 0.272], ["Si", 0.3206, 0.6342, 0.4806], ["O", 0.3315, 0.6272, 0.594], ["O", 0.5095, 0.598, 0.2778], ["Si", 0.6411, 0.7276, 0.7956], ["Si", 0.4411, 0.1429, 0.805], ["Si", 0.309, 0.5742, 0.6478], ["Si", 0.8292, 0.8363, 0.7098], ["Si", 0.43, 0.3025, 0.4644], ["O", 0.5941, 0.0148, 0.4903], ["Si", 0.0117, 0.4179, 0.8539], ["O", 0.091, 0.4726, 0.9029], ["O", 0.7758, 0.3387, 0.7835], ["Si", 0.4624, 0.6613, 0.3975], ["O", 0.209, 0.6258, 0.442], ["Si", 0.8024, 0.4206, 0.4094], ["Si", 0.2357, 0.8359, 0.7776], ["O", 0.167, 0.5339, 0.6727], ["O", 0.296, 0.1106, 0.8307], ["N", 0.915, 0.1423, 0.4634], ["Zr", 0.1245, 0.0286, 0.7712], ["N", 0.7245, 0.0735, 0.7931], ["O", 0.9647, 0.843, 0.2375], ["O", 0.3692, 0.9994, 0.7718], ["O", 0.4945, 0.1772, 0.5543], ["Zr", 0.6274, 0.5704, 0.3203], ["N", 0.2193, 0.7663, 0.7228], ["Si", 0.6582, 0.8525, 0.3619], ["N", 0.4694, 0.3611, 0.344], ["O", 0.586, 0.8585, 0.2146], ["O", 0.9534, 0.4785, 0.3951], ["Zr", 0.6142, 0.0984, 0.5517], ["Si", 0.7295, 0.2072, 0.8196], ["O", 0.9865, 0.9431, 0.7164], ["N", 0.2508, 0.1507, 0.7191], ["Si", 0.1889, 0.692, 0.2997], ["Si", 0.7309, 0.7018, 0.6392], ["Si", 0.8561, 0.4264, 0.5119], ["Si", 0.3939, 0.885, 0.3666], ["O", 0.5144, 0.9078, 0.5856], ["O", 0.8058, 0.4876, 0.5543], ["O", 0.5383, 0.4555, 0.4546], ["N", 0.734, 0.8567, 0.7501], ["O", 0.7798, 0.4485, 0.4644], ["Si", 0.3, 0.0056, 0.4351], ["O", 0.78, 0.8638, 0.654], ["Si", 0.9616, 0.766, 0.286], ["N", 0.5597, 0.1303, 0.8368], ["O", 0.8362, 0.0684, 0.5569], ["Zr", 0.541, 0.2229, 0.3609], ["N", 0.4838, 0.799, 0.3617], ["Zr", 0.7284, 0.1066, 0.442], ["O", 0.1827, 0.255, 0.4516], ["O", 0.2843, 0.4868, 0.5007], ["Si", 0.3656, 0.7759, 0.5762], ["Si", 0.902, 0.5, 0.7809], ["Si", 0.2208, 0.3253, 0.504], ["O", 0.7308, 0.9867, 0.3931], ["O", 0.0109, 0.5268, 0.5009], ["N", 0.8541, 0.279, 0.8616], ["O", 0.009, 0.039, 0.3967], ["O", 0.4653, 0.0316, 0.3396], ["O", 0.0832, 0.1532, 0.8051], ["O", 0.5752, 0.7995, 0.8278], ["O", 0.7206, 0.487, 0.3843], ["O", 0.9889, 0.5332, 0.8281], ["N", 0.3453, 0.2836, 0.5169], ["O", 0.3298, 0.525, 0.3834], ["O", 0.3847, 0.928, 0.4204], ["O", 0.1136, 0.3969, 0.8192], ["Zr", 0.1523, 0.0813, 0.6553], ["Zr", 0.1406, 0.7314, 0.4954], ["O", 0.729, 0.1672, 0.6183], ["O", 0.1266, 0.5357, 0.3159], ["O", 0.0721, 0.7174, 0.2786], ["O", 0.3048, 0.7882, 0.8169], ["O", 0.0309, 0.6493, 0.6526], ["Zr", 0.7326, 0.6239, 0.439], ["Zr", 0.1335, 0.4875, 0.3817], ["O", 0.4947, 0.3775, 0.6005], ["O", 0.8141, 0.7022, 0.5956], ["Si", 0.0998, 0.6157, 0.697], ["O", 0.7106, 0.3091, 0.6903], ["N", 0.3132, 0.7435, 0.5202], ["Zr", 0.3975, 0.8649, 0.6859], ["O", 0.8135, 0.6838, 0.5037], ["O", 0.1028, 0.8977, 0.638], ["N", 0.493, 0.2845, 0.7733], ["O", 0.0828, 0.2692, 0.5356], ["Si", 0.0375, 0.1762, 0.4224], ["O", 0.1078, 0.8516, 0.7909], ["O", 0.812, 0.5677, 0.7694], ["O", 0.2746, 0.1545, 0.6015], ["O", 0.5063, 0.064, 0.6709], ["O", 0.2696, 0.3157, 0.862], ["Si", 0.4021, 0.2449, 0.5681], ["N", 0.0421, 0.735, 0.5588], ["N", 0.4155, 0.1771, 0.4314], ["O", 0.7818, 0.681, 0.6914], ["O", 0.7093, 0.2533, 0.404], ["Si", 0.6976, 0.9862, 0.7451], ["O", 0.6978, 0.8603, 0.3078], ["O", 0.4648, 0.6953, 0.4536], ["N", 0.4949, 0.4109, 0.6986], ["O", 0.3209, 0.7401, 0.2675], ["Zr", 0.6587, 0.4141, 0.7336], ["Zr", 0.8298, 0.0548, 0.6257], ["O", 0.5737, 0.611, 0.633], ["Si", 0.1052, 0.7715, 0.614], ["Si", 0.1908, 0.3129, 0.8129], ["O", 0.7336, 0.2993, 0.3113], ["H", 0.6251, 0.9135, 0.187], ["H", 0.9103, 0.8855, 0.2385], ["H", 0.7542, 0.3811, 0.2945], ["H", 0.8184, 0.3032, 0.3176], ["H", 0.3271, 0.4019, 0.8766], ["H", 0.0474, 0.4979, 0.9266], ["H", 0.8507, 0.2155, 0.8872], ["H", 0.2991, 0.1838, 0.8501]]}, "structure_after_r2scan": {"lattice_angstrom": [[11.424, 0.0, 0.0], [-5.712, 9.894, 0.0], [0.0, 0.0, 28.47]], "sites_fractional": [["W", 0.243, 0.7003, 0.0603], ["Se", 0.9098, 0.3672, 0.002], ["Se", 0.9096, 0.3667, 0.1187], ["W", 0.4096, 0.0334, 0.0599], ["Se", 0.0765, 0.6999, 0.0015], ["Se", 0.0765, 0.7006, 0.1191], ["W", 0.2431, 0.2, 0.06], ["Se", 0.9099, 0.8667, 0.0012], ["Se", 0.9095, 0.8668, 0.1187], ["W", 0.4105, 0.5332, 0.0602], ["Se", 0.0768, 0.2007, 0.0012], ["Se", 0.0765, 0.1997, 0.1187], ["W", 0.5757, 0.8657, 0.06], ["Se", 0.2443, 0.534, 0.002], ["Se", 0.2437, 0.5337, 0.119], ["W", 0.5765, 0.3665, 0.06], ["Se", 0.2428, 0.0332, 0.0013], ["Se", 0.243, 0.0333, 0.1187], ["W", 0.7431, 0.7001, 0.0599], ["Se", 0.4099, 0.3666, 0.0013], ["Se", 0.4099, 0.3663, 0.1188], ["W", 0.9104, 0.0335, 0.0598], ["Se", 0.5763, 0.6996, 0.0012], ["Se", 0.5768, 0.6997, 0.1187], ["W", 0.7424, 0.2, 0.0599], ["Se", 0.4093, 0.8663, 0.0013], ["Se", 0.4098, 0.867, 0.1187], ["W", 0.9099, 0.5341, 0.0604], ["Se", 0.5761, 0.2, 0.0012], ["Se", 0.5761, 0.1998, 0.1187], ["W", 0.0762, 0.8666, 0.0601], ["Se", 0.7433, 0.5333, 0.0014], ["Se", 0.7428, 0.5336, 0.1189], ["W", 0.077, 0.3667, 0.0603], ["Se", 0.7427, 0.0331, 0.0013], ["Se", 0.7431, 0.0333, 0.1181], ["O", 0.8981, 0.7702, 0.4139], ["O", 0.79, 0.6302, 0.2989], ["O", 0.3075, 0.4364, 0.6473], ["N", 0.6086, 0.6814, 0.3855], ["Si", 0.6573, 0.1642, 0.6702], ["O", 0.7282, 0.0732, 0.6944], ["O", 0.2525, 0.8075, 0.6141], ["Si", 0.3653, 0.3017, 0.7373], ["O", 0.2033, 0.924, 0.482], ["O", 0.2908, 0.3721, 0.7666], ["Si", 0.853, 0.6471, 0.5502], ["O", 0.166, 0.9501, 0.3949], ["O", 0.9997, 0.1345, 0.6415], ["Si", 0.9036, 0.1888, 0.5183], ["O", 0.9864, 0.5256, 0.7375], ["Zr", 0.4906, 0.9245, 0.8149], ["O", 0.0252, 0.2807, 0.3836], ["O", 0.4102, 0.7055, 0.6765], ["O", 0.2178, 0.7517, 0.3528], ["O", 0.5137, 0.9008, 0.7414], ["Si", 0.4561, 0.4495, 0.6436], ["N", 0.7962, 0.2555, 0.522], ["N", 0.5344, 0.3341, 0.3002], ["Si", 0.009, 0.9031, 0.3844], ["O", 0.9828, 0.8696, 0.3293], ["Zr", 0.4889, 0.7564, 0.2727], ["Si", 0.3042, 0.6273, 0.4814], ["O", 0.3166, 0.6244, 0.5955], ["O", 0.4895, 0.5897, 0.2796], ["Si", 0.6197, 0.7224, 0.793], ["Si", 0.4306, 0.1444, 0.8047], ["Si", 0.2955, 0.5718, 0.6491], ["Si", 0.8153, 0.8342, 0.7093], ["Si", 0.412, 0.2959, 0.4622], ["O", 0.5754, 0.0082, 0.4919], ["Si", 0.0022, 0.4148, 0.8528], ["O", 0.091, 0.4565, 0.9003], ["O", 0.7667, 0.3395, 0.7838], ["Si", 0.4445, 0.6487, 0.3985], ["O", 0.191, 0.6183, 0.444], ["Si", 0.7823, 0.4065, 0.4107], ["Si", 0.2252, 0.8378, 0.7753], ["O", 0.1532, 0.5328, 0.6739], ["O", 0.2836, 0.1101, 0.8296], ["N", 0.8938, 0.1411, 0.4618], ["Zr", 0.1098, 0.0293, 0.7714], ["N", 0.7116, 0.0714, 0.7928], ["O", 0.9406, 0.8291, 0.2381], ["O", 0.3597, 0.0003, 0.7723], ["O", 0.4807, 0.1771, 0.554], ["Zr", 0.5928, 0.5273, 0.3194], ["N", 0.2115, 0.7729, 0.7198], ["Si", 0.637, 0.8386, 0.3609], ["N", 0.4442, 0.3286, 0.3392], ["O", 0.5607, 0.8434, 0.212], ["O", 0.937, 0.4686, 0.3999], ["Zr", 0.5989, 0.0966, 0.5515], ["Si", 0.7191, 0.2059, 0.8193], ["O", 0.9712, 0.9428, 0.7167], ["N", 0.2364, 0.1464, 0.7193], ["Si", 0.1648, 0.6781, 0.3007], ["Si", 0.7186, 0.6997, 0.6383], ["Si", 0.8355, 0.4186, 0.5131], ["Si", 0.3728, 0.8694, 0.366], ["O", 0.4948, 0.9037, 0.5894], ["O", 0.7874, 0.4823, 0.5556], ["O", 0.5189, 0.4498, 0.453], ["N", 0.7161, 0.8514, 0.7488], ["O", 0.7543, 0.4301, 0.466], ["Si", 0.2852, 0.9986, 0.4343], ["O", 0.7666, 0.8612, 0.6535], ["Si", 0.9374, 0.7557, 0.2877], ["N", 0.5493, 0.131, 0.8358], ["O", 0.8178, 0.0593, 0.5555], ["Zr", 0.5256, 0.2109, 0.3516], ["N", 0.4626, 0.7832, 0.3627], ["Zr", 0.7027, 0.0913, 0.4399], ["O", 0.1621, 0.2528, 0.4514], ["O", 0.2656, 0.4808, 0.5032], ["Si", 0.348, 0.7715, 0.5764], ["Si", 0.8912, 0.5024, 0.7827], ["Si", 0.2022, 0.3192, 0.5038], ["O", 0.7106, 0.9691, 0.3946], ["O", 0.99, 0.5214, 0.5018], ["N", 0.845, 0.2759, 0.861], ["O", 0.9954, 0.0347, 0.398], ["O", 0.4419, 0.0059, 0.3353], ["O", 0.0758, 0.1592, 0.8045], ["O", 0.5606, 0.7971, 0.826], ["O", 0.711, 0.4818, 0.3852], ["O", 0.9752, 0.5319, 0.8306], ["N", 0.3275, 0.278, 0.5158], ["O", 0.3083, 0.5126, 0.3866], ["O", 0.3693, 0.9197, 0.4197], ["O", 0.1001, 0.4001, 0.8139], ["Zr", 0.1385, 0.0789, 0.6543], ["Zr", 0.1231, 0.7243, 0.4938], ["O", 0.7175, 0.1652, 0.6182], ["O", 0.097, 0.519, 0.3149], ["O", 0.0524, 0.7117, 0.2811], ["O", 0.2916, 0.7838, 0.8134], ["O", 0.0143, 0.6462, 0.6528], ["Zr", 0.7158, 0.6168, 0.4358], ["Zr", 0.1153, 0.4819, 0.381], ["O", 0.4789, 0.3792, 0.5982], ["O", 0.7993, 0.6999, 0.5943], ["Si", 0.0889, 0.6191, 0.6969], ["O", 0.7055, 0.3104, 0.6909], ["N", 0.2968, 0.7381, 0.5207], ["Zr", 0.3897, 0.8659, 0.6823], ["O", 0.7988, 0.6762, 0.502], ["O", 0.083, 0.8936, 0.6373], ["N", 0.4814, 0.2835, 0.7719], ["O", 0.063, 0.26, 0.5354], ["Si", 0.0187, 0.1724, 0.4214], ["O", 0.097, 0.8519, 0.7894], ["O", 0.7983, 0.567, 0.7708], ["O", 0.2637, 0.1539, 0.6022], ["O", 0.4973, 0.0672, 0.672], ["O", 0.2685, 0.3355, 0.8582], ["Si", 0.387, 0.2439, 0.5665], ["N", 0.0254, 0.7296, 0.5585], ["N", 0.3986, 0.1678, 0.4321], ["O", 0.7706, 0.6797, 0.6907], ["O", 0.6912, 0.2416, 0.4031], ["Si", 0.6823, 0.9836, 0.7449], ["O", 0.6753, 0.865, 0.3067], ["O", 0.4483, 0.6861, 0.4547], ["N", 0.4839, 0.4047, 0.6968], ["O", 0.2981, 0.7264, 0.2692], ["Zr", 0.6489, 0.4134, 0.7331], ["Zr", 0.8174, 0.0526, 0.624], ["O", 0.5609, 0.6101, 0.6335], ["Si", 0.0868, 0.7672, 0.6133], ["Si", 0.1825, 0.3202, 0.8101], ["O", 0.7235, 0.2619, 0.3081], ["H", 0.6417, 0.9246, 0.203], ["H", 0.8928, 0.8784, 0.2387], ["H", 0.7453, 0.3392, 0.2885], ["H", 0.8076, 0.2677, 0.3174], ["H", 0.2717, 0.393, 0.8836], ["H", 0.0538, 0.47, 0.9289], ["H", 0.8393, 0.2146, 0.8878], ["H", 0.288, 0.1758, 0.8529]]}, "definitions": "The barrier for holes is the channel's valence edge less the insulator's, and that for electrons is the insulator's conduction edge less the channel's. By our own rule, the glass's valence edge passes over one filled level for every 20 anions, which in oxides usually puts it 0.2 to 0.7 eV under the highest, and with nitrogen can put it further. Its conduction edge passes over up to as many empty levels that are spread over fewer than ten atoms.", "run_times": ["r²SCAN and HSE06 on the channel in our DFT code, 2 runs (3 to 12 atoms): 24 to 45 s each on 16 vCPUs (AMD EPYC, Intel Xeon).", "melt, quench and vibrations of the glass with PET-MAD, 6 runs (113 atoms): 938 to 1,040 s each on 4 vCPUs (Intel Xeon).", "r²SCAN relaxation of the glass in our DFT code, 6 runs (113 atoms): 189 to 367 s each on 16 vCPUs (AMD EPYC).", "levels of the glass in our DFT code, once with HSE06 and twice with dielectric-dependent PBE0, 6 runs (113 atoms): 261 to 456 s each on 16 vCPUs (AMD EPYC, Intel Xeon).", "melt and quench of the film with PET-MAD, 16 runs (144 atoms): 1,112 to 2,999 s each on 4 vCPUs (AMD EPYC, Intel Xeon).", "relaxation of the sheet on the film with PET-MAD and D3, 16 runs (180 atoms): 383 to 967 s each on 4 vCPUs (AMD EPYC, Intel Xeon).", "r²SCAN+rVV10 relaxation of the stack in our DFT code, 16 runs (180 atoms): 77 to 222 s each on 16 vCPUs (AMD EPYC, Intel Xeon)."]}